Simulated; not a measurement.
{"formula": "Li8PtO6", "space_group": "R-3", "property": "refractive index and optical absorption", "method": {"name": "r²SCAN by independent particles, moved to HSE06's gap, without excitons, local fields, phonons or spin–orbit coupling", "program": "dft", "known_error": "In our tests on 54 crystals with direct gaps over 1.2 eV, it missed the refractive index measured below the gap by 3% on average, while Abbe numbers were about a quarter too high, and absorption near the edge was often only half the measured."}, "notes": ["If p, d or f levels of Pt form a band edge, spin–orbit coupling mixes them, which can brighten a weak or forbidden transition, though not one that parity forbids, and can shrink the spread between polarisations.", "If this gap lies between the filled and the empty d levels of Pt, excitations within that shell can absorb light far below it.", "The onsets share the error of HSE06's gap. We have no test on such crystals, and in our tests on nine compounds of Pd, Pt or Ir without moments, none an oxide, fluoride or chloride, HSE06 missed the measured gap by 0.3 eV on average, either way.", "Coordinates of k are in the reciprocal axes of the conventional cell.", "The remaining notes are on the crystal's structure and ground state.", "In our tests on compounds of Rh, Ir, Pd, Pt or Au with oxygen or a halogen, the gap in r²SCAN was typically 30 to 50% narrower than HSE06's, which may itself be too wide."], "values": {"refractive_index_at_long_wavelengths": 1.92, "electronic_permittivity": 3.67, "refractive_index_at_589_nm": 1.96, "refractive_index_at_589_nm_by_polarisation": {"across c": 1.95, "along c": 1.99}, "birefringence_at_long_wavelengths": 0.035, "birefringence_at_589_nm": 0.041, "abbe_number": 27, "onset_of_direct_absorption_at_1_per_μm_eV": 4.16, "onset_above_band_gap_eV": 0.14, "onset_of_direct_absorption_at_10_per_μm_eV": 4.44, "direct_absorption_at_589_nm_per_μm": 0, "efficiency_of_an_ideal_solar_cell_0.5_μm_thick_by_direct_absorption_percent": 0.0}, "structure": {"cell": {"a": 5.391, "c": 14.95}, "sites": [["Li", "6c", 0, 0, 0.3424], ["Li", "18f", 0.0172, 0.3158, 0.2158], ["Pt", "3a", 0, 0, 0], ["O", "18f", 0.0122, 0.3168, 0.0803]], "relaxed_in": "r²SCAN", "starting_structure": "a calculated one from the Materials Project"}, "ground_state": {"method": "r²SCAN", "program": "dft", "energy_above_hull_meV_per_atom": 0, "magnetic_order": "none"}, "notes_on_the_results": {"notes": ["Every transition is moved up by 1.35 eV, which makes the least direct gap 4.02 eV, as in HSE06. That is also its band gap.", "The transition across r²SCAN's least direct gap, at the zone-boundary point k = (0, 0.5, 1), is forbidden or nearly so: its Kane energy 2|p|²/m is under 0.01 eV. The first transition at that point whose mean Kane energy is 1 eV or more lies 2.76 eV higher.", "Some polarisation reaches 1 per μm at 4.12 eV, and at 4.22 eV all of them do, a spread of 0.09 eV. By axis, it is first reached at 4.22 eV across c and 4.12 eV along c.", "Up to 11 eV, the mean ε₂, smoothed, has peaks of 1.3 at 4.6 eV, 5.4 at 6.2 eV and 5.1 at 7.9 eV."]}, "run_times": {"this_property": ["HSE06 single point with band energies (15 atoms, 81 k-points, bands at 3 k-points): 14 s on 16 vCPUs (AMD EPYC).", "r²SCAN single point with independent-particle optics, 2 runs (15 atoms, 162 k-points): 8 s (1 k-point for the optics, 26 empty bands) and 8.4 min (39 empty bands) on 4 vCPUs (AMD EPYC).", "Together these used 38 vCPU-minutes."]}}